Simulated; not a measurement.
{"formula": "Ba3Al(BO3)3", "space_group": "R-3", "property": "point defect", "of": {"defect": "F on O's site", "site": ["O", "18f", 0.0153, 0.2562, 0.1935]}, "method": {"name": "HSE06 supercell at one k-point, with the atoms held where r²SCAN left them after a search in PBEsol, and corrected for its size", "program": "VASP 6.6.1, with our DFT code for the band gap and the permittivities, and pydefect 0.10.1 for the correction"}, "notes": ["Only the nearest neighbours are listed, so longer bonds may be left out.", "The remaining notes are on the crystal's structure and ground state.", "The gap in r²SCAN is typically 20 to 30% too narrow, by our tests."], "caution": "Some of these results are doubtful; see the notes after them.", "values": {"host_band_gap_eV": 6.34, "stable_charges": null, "transition_levels": [{"charges": "+1/-1", "above_valence_band_eV": null, "below_conduction_band_eV": null}]}, "structure": {"cell": {"a": 12.593, "c": 9.005}, "sites": [["Ba", "18f", 0.0377, 0.4717, 0.3012], ["Al", "3a", 0, 0, 0], ["Al", "3b", 0, 0, 0.5], ["B", "18f", 0.051, 0.173, 0.2333], ["O", "18f", 0.0153, 0.2562, 0.1935], ["O", "18f", 0.0268, 0.8914, 0.1315], ["O", "18f", 0.044, 0.1422, 0.3821]], "relaxed_in": "r²SCAN", "starting_structure": "a guess, made by putting other elements into another crystal's structure, and relaxing or resizing it with learned potentials"}, "ground_state": {"method": "r²SCAN", "program": "our DFT code", "energy_above_hull_meV_per_atom": 2, "magnetic_order": "none"}, "notes_on_the_results": {"notes": ["Charges from +1 to −1 were calculated, in a supercell of 128 atoms whose images lie 12.6 Å apart. There, at one mean-value k-point, away from Γ, VASP relaxed 13 defect structures with PBEsol, and then, with r²SCAN, the best at each charge that the defect held. A relaxation stops, often at its first step in the second functional, once it is predicted to gain under 4 meV more in the first or 8 meV in the second, and that gain is counted. One that runs out of steps may have up to 50 meV left. The size correction (after Kumagai and Oba) uses a static permittivity of 10.1 to 10.5 by axis. Of three sites it is on the one that is lowest at a charge of +1, by 0.31 and 0.49 eV in PBEsol. Its other charges were started only there, and on another site its levels may differ.", "VASP then ran HSE06 on two of the defect's structures and on the perfect cell, with the atoms held. Those are the states that were stable in r²SCAN or might become so, and the hybrid hasn't tested any other charge. The valence-band top is the perfect cell's highest level, moved by r²SCAN's step from its k-point to the true top, and the gap of 6.3 eV is HSE06's by our DFT code.", "The study in r²SCAN has these doubts. At a charge of −1, but for the move of the conduction-band bottom to HSE06's, electrons are bound hardly more deeply than in the perfect crystal, if at all, and may lie on the host. So that charge isn't counted. Whether a charge more negative than 0 is stable isn't known, since that turns on an energy that this method can't give. The hybrid ran only on its structures, so a level beside a charge of −1 isn't settled here either.", "As the Fermi level rises through the gap, the defect's charge seems to go from +1 to −1. (+1/−1) isn't settled: at a charge of 0, the search for a trapped electron found only one that has at most a quarter of its orbital on any one atom, and whose depth this method can't give. Such a carrier can still be a small polaron that one atom shares with its neighbours. By r²SCAN or r²SCAN+rVV10, with the self-interaction taken out, most that we examined had over two thirds of their orbital on seven atoms. Whatever that state's energy, the charges +1 and −1 cross 5.23 eV above the valence-band top and 1.11 eV below the conduction-band bottom, so the donor level is at least that deep. The charge of −1 may not be stable at all, since the state at a charge of 0 may lie lower.", "Counting from the valence-band top, the study from r²SCAN's energies, in the same gap, has (+1/−1) unsettled at 5.19 eV. Not all of that study's levels are settled.", "At a charge of +1, it has 1 B at 2.42 Å, 4 Ba at 2.58 to 2.85 Å and 2 O at 2.68 to 2.86 Å, where O had 1 B at 1.38 Å, 2 O at 2.37 to 2.41 Å and 4 Ba at 2.72 to 2.84 Å, and lies 0.4 Å off the site, and one B atom has moved 0.9 Å away from the defect's site. At a charge of −1, it has 1 B at 2.37 Å and 4 Ba at 2.45 to 3.01 Å, where O had 1 B at 1.38 Å and 2 Ba at 2.78 to 2.84 Å, and lies 0.7 Å off the site.", "HSE06 often makes so wide a gap too narrow, by a few tenths of an eV or, in the widest, by over 2 eV, so levels may lie further from one edge or both than is given, and one just inside the true gap may be missed."], "on_the_method": {"known_error": "Twenty donors' levels were 0.13 eV from measured ones on average, but the eight deeper than 0.1 eV were 0.3 off and the worst 1.2."}}, "run_times": {"this_property": ["Our DFT code, r²SCAN single point (32 atoms, 3×3×3 k-mesh): 16 s on 4 vCPUs (AMD EPYC).", "Our DFT code, HSE06 single point with band energies (32 atoms, 3×3×3 k-mesh, bands at 1 k-point): 84 s on 16 vCPUs (AMD EPYC).", "Our DFT code, r²SCAN single point with band energies (32 atoms, 54 k-points, bands at 4 k-points): 10 s on 16 vCPUs (AMD EPYC).", "Our DFT code, r²SCAN DFPT Γ-point phonons, permittivity and Born charges with their ground state (32 atoms, 3×3×3 k-mesh, further k-points of its own for the field's response): 43 s on 16 vCPUs (AMD EPYC).", "pydefect, finite-size charge corrections, 25 runs: 2 to 4 s each on 4 vCPUs, summing to 57 s.", "Its runs, timed or not, include those on the perfect crystal, and the semilocal search for the defect's structures."]}}